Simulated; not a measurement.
{"formula": "BaAlSiH", "space_group": "P3m1", "property": "surface energy and band edges", "of": {"face": "(0 1 -1 1)", "terminations": ["Al, with Ba at 0.39 Å beneath it as cut", "H, with Si at 0.23 Å beneath it as cut"]}, "method": {"name": "r²SCAN on a slab", "program": "dft"}, "notes": ["The cut breaks 3.6 Al–Si (2.53 Å), 3.6 Ba–H (2.59 Å) and 3.6 Ba–Si (3.47 Å) bonds per nm², besides 3.6 Ba–Al (3.48 Å) contacts, for the two new faces together.", "The slab's two sides differ, so its energy and stress are their means, and any pair of numbers is in the order of the terminations.", "The slab is bare and stoichiometric. A learned potential (PET-OMat) chose its cut."], "caution": "Some of these results are doubtful; see the notes after them.", "structure": {"cell": {"a": 4.318, "c": 5.257}, "sites": [["Ba", "1a", 0, 0, 0], ["Al", "1b", "1/3", "2/3", 0.4622], ["Si", "1c", "2/3", "1/3", 0.5419], ["H", "1b", "1/3", "2/3", 0.1338]], "relaxed_in": "r²SCAN", "starting_structure": "a calculated one from the Materials Project", "slab": {"atoms": 28, "thickness_A": 21.3, "surface_cell": {"a": 4.32, "b": 6.8, "gamma": 108.5}}}, "values": {"mean_surface_energy_J_per_m2": null, "ionisation_energy_eV": null, "electron_affinity_eV": null}, "ground_state": {"method": "r²SCAN", "program": "dft", "energy_above_hull_meV_per_atom": 0, "magnetic_order": "none"}, "notes_on_the_results": {"notes": ["Those differ slightly, which adds to the error of any difference between the runs, and can by itself fail a check.", "As cut, the slab has an electric field inside, from a polar cut or from charge that passes between its sides, and it wasn't relaxed. Another termination of this face needn't have one. Such a field tilts a slab's levels, and makes its energy depend on its thickness. So its figures are unreliable, and none is given as a value.", "The remaining notes are on the crystal's structure and ground state.", "At its size, the gap in r²SCAN is typically 20 to 40% too narrow, by our tests, and can be under half the real one."], "on_the_method": {"known_error": "None applies, since it gives no value."}}, "run_times": {"this_property": ["The learned potential PET-OMat, first guess at the structure, which DFT may not use (4 atoms): 7 s on 4 vCPUs (AMD EPYC).", "The learned potential PET-OMat, screening and relaxations of candidate slabs, 5 runs (at most 128 atoms): from 25 s (1 face) to 2.7 min (13 faces) on 16 vCPUs (AMD EPYC), summing to 4.8 min.", "r²SCAN single point, 19 runs: from 6 s (4 atoms, 120 k-points) to 91 s (4 atoms, 2,288 k-points) on 4 vCPUs (Intel Xeon), summing to 11 min.", "r²SCAN single point, 12 runs: from 12 s (16 atoms, 169 k-points, cell with vacuum) to 1.9 min (56 atoms, 65 k-points, cell with vacuum) on 16 vCPUs (Intel Xeon), summing to 10 min.", "r²SCAN single point, 2 runs (32 atoms, cell with vacuum): 31 s (15 k-points) and 2.5 min (104 k-points) on 16 vCPUs (Intel Xeon).", "r²SCAN relaxation in a fixed cell, 7 runs (cell with vacuum): from 13 s (16 atoms, 16 k-points, 6 steps) to 61 s (40 atoms, 15 k-points, 6 steps) on 16 vCPUs, summing to 4.7 min.", "r²SCAN single point with band energies, 2 runs (cell with vacuum): 25 s (24 atoms, 42 k-points, bands at 33 k-points) and 96 s (40 atoms, 24 k-points, bands at 29 k-points) on 16 vCPUs (Intel Xeon).", "r²SCAN single point with band energies, 2 runs (4 atoms, bands at 1 k-point): 5 s (100 k-points) and 6 s (240 k-points) on 4 vCPUs (Intel Xeon).", "HSE06 single point with band energies (4 atoms, 240 k-points, bands at 4 k-points): 49 s on 16 vCPUs (Intel Xeon).", "HSE06 single point, 3 runs (cell with vacuum): from 35 s (16 atoms, 16 k-points) to 55 s (28 atoms, 12 k-points) on 16 vCPUs (Intel Xeon), summing to 2.2 min.", "Together these used 8.2 vCPU-hours.", "These runs were for 7 cuts of its faces together."]}}